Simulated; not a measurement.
{"material": "amorphous Sb₅₇Ga₅Se₃₈", "nominal_atomic_percent": {"Ga": 5.0, "Sb": 57.0, "Se": 38.0}, "how_its_cells_were_made": "A learned potential (a NEP) cooled 6 melts of about 100 atoms (starting temperature 1200 K) at 0.7 K/ps, under 0.3 GPa, and another, PET-MAD, annealed them. VASP, in r²SCAN+rVV10 without spin, then relaxed each glass's atoms and volume at 0 K. The melts were cooled under a load, which was chosen to bring six trial glasses near their measured densities. So fast a quench leaves more disorder than a real glass has, and the composition may really crystallise or unmix.", "cell": "Number 2 of 6. One cell's values scatter about the glass's.", "atoms_in_the_cell": {"Ga": 5, "Sb": 57, "Se": 38}, "structure": {"method": "A learned potential's quench, last relaxed in r²SCAN+rVV10 by our DFT code.", "cubic_cell_side_angstrom": 14.573, "positions_angstrom": {"Ga": [[0.53, 11.69, 6.78], [0.44, 8.98, 11.38], [9.99, 4.09, 11.64], [6.48, 7.11, 12.65], [12.51, 6.6, 12.46]], "Sb": [[12.28, 3.93, 3.05], [1.67, 11.43, 1.63], [3.72, 3.57, 9.51], [9.24, 5.54, 0.77], [13.61, 14.11, 13.34], [14.2, 9.57, 0.68], [2.81, 7.94, 8.87], [11.63, 5.62, 5.3], [5.43, 10.59, 1.68], [7.27, 13.89, 9.36], [2.15, 4.06, 2.09], [6.35, 10.54, 11.26], [14.0, 2.67, 4.98], [7.19, 5.17, 6.87], [7.16, 2.12, 10.39], [11.13, 8.62, 3.41], [5.11, 3.82, 13.43], [5.53, 0.2, 1.64], [6.74, 6.42, 2.04], [1.91, 12.79, 13.68], [2.31, 3.22, 13.9], [6.39, 1.76, 5.7], [11.2, 9.85, 12.34], [5.72, 3.12, 1.58], [3.21, 9.12, 0.58], [12.72, 1.07, 11.01], [4.26, 10.37, 4.33], [8.46, 13.22, 2.31], [9.94, 11.57, 8.24], [4.85, 12.28, 13.05], [6.87, 14.25, 13.73], [8.62, 13.91, 4.98], [7.89, 9.09, 1.68], [14.21, 5.06, 8.36], [2.02, 1.58, 10.81], [6.74, 9.12, 7.77], [14.2, 5.24, 1.32], [9.28, 7.25, 10.05], [2.92, 0.62, 0.37], [1.95, 3.71, 7.28], [0.09, 7.64, 2.87], [10.6, 0.42, 1.56], [8.85, 5.63, 4.49], [8.51, 2.76, 0.87], [10.68, 13.65, 13.58], [13.27, 14.0, 2.13], [13.54, 14.55, 8.45], [2.57, 6.36, 6.38], [12.95, 14.56, 5.0], [3.17, 5.98, 11.01], [12.17, 9.4, 6.03], [12.17, 3.39, 7.1], [1.49, 1.29, 2.8], [2.06, 11.96, 10.11], [12.27, 11.03, 2.24], [8.41, 2.93, 3.69], [3.62, 13.84, 5.98]], "Se": [[2.71, 7.76, 2.77], [11.82, 7.8, 10.36], [8.33, 12.19, 11.2], [8.81, 9.49, 4.11], [2.68, 9.92, 11.72], [14.55, 6.49, 6.14], [0.29, 6.92, 12.6], [9.2, 8.16, 7.57], [10.58, 11.3, 0.16], [13.62, 11.98, 8.66], [3.59, 1.4, 4.36], [14.42, 2.99, 10.86], [5.56, 12.62, 4.67], [1.54, 0.41, 8.51], [5.04, 6.59, 14.52], [2.78, 11.23, 7.68], [9.3, 1.81, 11.77], [10.94, 11.74, 5.85], [5.22, 4.14, 5.56], [4.98, 0.69, 7.73], [11.4, 7.98, 14.11], [8.26, 5.41, 12.92], [0.81, 13.62, 5.34], [13.74, 1.56, 0.41], [9.82, 4.84, 9.36], [7.49, 11.52, 7.25], [0.31, 8.59, 9.02], [4.33, 13.22, 10.64], [5.78, 8.47, 5.41], [11.92, 4.34, 12.94], [9.75, 14.17, 8.44], [5.4, 1.33, 12.32], [10.27, 1.37, 4.68], [8.17, 2.8, 7.34], [5.69, 6.62, 10.48], [7.66, 9.15, 12.99], [13.59, 10.83, 12.14], [14.42, 10.17, 5.05]]}}, "density": {"method": "The volume that VASP's r²SCAN+rVV10 gave after the learned potential's quench.", "known_error": "It was about 4% under the measured density in 32 chalcogenide glasses and films.", "g_per_cm3": 5.52}, "thermal_conductivity": {"method": "Calculated by the harmonic theory of Allen and Feldman, in r²SCAN+rVV10 without spin, by our plane-wave PAW DFT code. That relaxed the cell's atoms again at its volume, to 0.003 eV/Å, and found its force constants by perturbation theory, at 420 eV and Γ. They were interpolated to 4×4×4 wavevectors. The long-ranged forces of the Born charges are left out in this cell, where the filled and empty levels at that k-point, which may be a defect's, lie within 0.5 eV, and the levels there are smeared by 0.05 eV. A mode's diffusivity sums its couplings to the others by the heat flux, and we gave that sum's delta function a Gaussian's standard deviation of 0.33 meV, which is four spacings of the lower half of the modes. The modes have Bose–Einstein statistics, and the structure is frozen at every temperature. Anharmonicity, the long free paths of sound waves, any electrons' heat and a film's interfaces are left out.", "known_error": "It usually reads low, and it failed its check on changes. For about 35 chalcogenide glasses and films at room temperature, it gave a median of about 0.75 of the measured value, and 0.6 to 1.15 for eight in ten. Most bulk selenides read about 0.7, as did Ge₂Sb₂Te₅, the best-measured film, while one laboratory's films and two Te-rich glasses mostly read high. It followed the changes among bulk Ge–Ga–Se glasses, but among like tellurides it did worse than assuming none. Other temperatures are unchecked, and many such glasses soften or crystallise below 600 K.", "at_300_k_w_per_m_k": 0.154, "along_x_y_and_z_at_300_k_w_per_m_k": [0.163, 0.16, 0.14], "by_temperature_w_per_m_k": {"100 K": 0.143, "150 K": 0.15, "200 K": 0.152, "250 K": 0.154, "300 K": 0.154, "400 K": 0.155, "500 K": 0.155, "600 K": 0.155}}, "run_times": ["r²SCAN+rVV10 relaxation, perturbation theory and Allen–Feldman sums in our DFT code (100 atoms): 3,845 s on 16 vCPUs (AMD EPYC)."]}